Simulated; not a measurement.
{"formula": "NaAlP2S6", "space_group": "Fdd2", "property": "lattice thermal conductivity", "of": {"temperature_K": 300}, "method": {"name": "the phonons' Boltzmann equation with three-phonon, four-phonon and isotope scattering, and wave-like tunnelling between branches, on forces from r²SCAN", "program": "The DFT code, phono3py 4.13 and FourPhonon 1.3, with our own scripts for the force constants", "known_error": "In our test of r²SCAN near 300 K on 44 crystals that are bonded in three dimensions, it lay typically 13% above single crystals' measured values and 50% above polycrystals', and one in ten was off by a factor of 2."}, "notes": ["The crystal is taken as perfectly ordered, and any mixing of its elements on one kind of site, as in a solid solution, would usually lower the conductivity, and greatly if their masses differ widely.", "The conductivity is a mean over directions, for the perfect lattice as it is at 0 K, whether or not that survives to this temperature.", "The force constants were fitted to the forces in 70 randomly displaced supercells, with Born charges found by perturbation theory with r²SCAN.", "The strongest bonds set the cubic forces' share, which says little of a loosely held atom.", "The carriers' medians are weighted by the heat that each mode carries, and that of the free path needn't be the product of the other two. These medians follow whichever modes still carry the heat, so more scattering can raise them.", "The carriers' speed along a direction is only its part that way, and the figures that name no direction are of the mean.", "Branches are counted from the lowest at each wavevector.", "The phonons' mesh has 300 wavevectors, and a listed mode's share of the heat is that of all its equivalent wavevectors together. The modes nearest Γ also stand for the longer waves that the mesh misses, so their shares, and those of the lowest frequencies, depend on the mesh.", "Tunnelling between branches is in the conductivity, and is left out of the shares of the heat and of the medians.", "An element's sites are numbered in the order in which the structure lists them.", "Wavevectors q are in the reciprocal axes of the conventional cell.", "The remaining notes are on the crystal's structure and ground state.", "The gap in r²SCAN is typically 20 to 30% too narrow, by our tests."], "values": {"conductivity_W_per_m_K": 1.9, "conductivity_by_axis_W_per_m_K": {"a": 1.2, "b": 2.0, "c": 2.4}, "isotopically_pure_conductivity_W_per_m_K": 1.9, "conductivity_in_100_nm_grains_W_per_m_K": 1.4, "conductivity_by_axis_within_one_100_nm_grain_W_per_m_K": {"a": 0.92, "b": 1.5, "c": 1.7}, "frequency_below_which_heat_is_carried_in_100_nm_grains_cm-1": {"50%": 48, "90%": 112}, "percent_of_heat_by_the_lowest_three_branches_in_100_nm_grains": 67, "lattice_thermal_diffusivity_mm2_per_s": 1.3, "isochoric_heat_capacity_MJ_per_m3_K": 1.48, "heat_carriers": {"median_free_path_nm": 28, "median_speed_km_per_s": 2.5, "median_lifetime_ps": 9.5, "percent_of_heat_capacity_that_carries_half_the_heat": 0.64}, "heat_carriers_along_the_best_direction": {"median_speed_km_per_s": 2.2, "median_lifetime_ps": 9.6, "percent_of_heat_capacity_that_carries_half_the_heat": 0.35}, "heat_carriers_along_the_worst_direction": {"median_speed_km_per_s": 1.6, "median_lifetime_ps": 8.9, "percent_of_heat_capacity_that_carries_half_the_heat": 0.38}, "frequency_below_which_heat_is_carried_cm-1": {"50%": 41, "90%": 96}, "percent_of_heat_by_frequency_cm-1": {"0 to 20": 9, "20 to 40": 39, "40 to 60": 20, "60 to 80": 15, "80 to 100": 7, "100 to 120": 3, "120 to 140": 1, "over 140": 5}, "percent_of_heat_by_branch": {"1": 19, "2": 27, "3": 30, "4": 5, "5": 6, "6": 2, "7 to 60": 12}, "modes_that_carry_the_most_heat": [{"branch": 3, "at": "q = (0, 0, 1/3)", "equivalent_wavevectors": 2, "frequency_cm-1": 33, "speed_km_per_s": 6.0, "lifetime_ps": 34, "percent_of_heat": 5.8}, {"branch": 3, "at": "q = (1/5, 1/5, 1/3)", "equivalent_wavevectors": 8, "frequency_cm-1": 48, "speed_km_per_s": 4.3, "lifetime_ps": 9.7, "percent_of_heat": 3.7}, {"branch": 3, "at": "q = (1/5, 0, 1/3)", "equivalent_wavevectors": 4, "frequency_cm-1": 37, "speed_km_per_s": 4.7, "lifetime_ps": 12, "percent_of_heat": 3.3}, {"branch": 3, "at": "q = (0, 1/5, 1/3)", "equivalent_wavevectors": 4, "frequency_cm-1": 41, "speed_km_per_s": 4.9, "lifetime_ps": 14, "percent_of_heat": 3.3}, {"branch": 3, "at": "q = (0, 1/5, 0)", "equivalent_wavevectors": 2, "frequency_cm-1": 26, "speed_km_per_s": 4.1, "lifetime_ps": 27, "percent_of_heat": 2.6}, {"branch": 2, "at": "q = (0, 1/5, 0)", "equivalent_wavevectors": 2, "frequency_cm-1": 19, "speed_km_per_s": 3.1, "lifetime_ps": 44, "percent_of_heat": 2.4}, {"branch": 2, "at": "q = (1/5, 0, 1/3)", "equivalent_wavevectors": 4, "frequency_cm-1": 28, "speed_km_per_s": 2.8, "lifetime_ps": 22, "percent_of_heat": 2.2}, {"branch": 2, "at": "q = (0, 1/5, 1/3)", "equivalent_wavevectors": 4, "frequency_cm-1": 23, "speed_km_per_s": 2.7, "lifetime_ps": 31, "percent_of_heat": 2.2}], "heat_capacity_weighted_anharmonic_linewidth_percent_of_frequency": 2.5, "cubic_forces_at_classical_thermal_displacements_percent_of_harmonic": 15, "four_phonon_percent_of_heat_carrying_phonons_scattering": 7, "tunnelling_percent_of_conductivity": 14}, "structure": {"cell": {"a": 8.198, "b": 11.026, "c": 20.862}, "sites": [["Na", "8a", 0, 0, 0], ["Al", "8a", 0, 0, 0.3361], ["P", "16b", 0.1102, 0.4409, 0.6758], ["S", "16b", 0.0038, 0.2786, 0.8487], ["S", "16b", 0.03, 0.2392, 0.5099], ["S", "16b", 0.034, 0.267, 0.668]], "relaxed_in": "r²SCAN", "starting_structure": "a calculated one from the Materials Project"}, "ground_state": {"method": "r²SCAN", "program": "dft", "energy_above_hull_meV_per_atom": 0, "magnetic_order": "none"}, "notes_on_the_results": {"notes": ["The conductivity would be 7% higher without four-phonon scattering, and 4% higher in the relaxation-time approximation.", "Our own correction for the longest sound waves, which phono3py's mesh samples poorly, gives 13% of the conductivity.", "The grains' walls are taken to scatter every phonon. The conductivity in grains includes 0.26 W/(m K) of tunnelling, which was calculated again with the walls' scattering added to the modes' widths. The values by axis within one grain include tunnelling.", "Tunnelling isn't calculated again for the mean values without four-phonon scattering and with one isotope of each element, but is held at 0.26 W/(m K).", "By the fitted force constants, the lowest optical mode at Γ is 62 cm⁻¹, with 77% of its kinetic energy on S (45% on S3 and 21% on S1) and 18% on P; and the lowest mode of the waves that double the cell, at the zone-boundary point q = (0, 0, 1), is 29 cm⁻¹, with 66% of its kinetic energy on S (27% on S3 and 21% on S1) and 19% on P. Under 40 cm⁻¹ the fit can be off by tens of cm⁻¹, and can hide a weak instability. A mode can be low because its atoms are heavy, so these shares needn't show which atom is held most loosely.", "A separate calculation of its harmonic spectrum, by frozen waves, found no imaginary mode at its own wavevectors."]}, "run_times": {"this_property": ["Drawing of randomly displaced supercells: 2 s on 4 vCPUs (Intel Xeon).", "r²SCAN single point, 74 runs: from 5 s (60 atoms, 4 k-points) to 27 s (100 atoms, 2×2×2 k-mesh) on 16 vCPUs (AMD EPYC), summing to 17 min.", "r²SCAN DFPT permittivity and Born charges with their ground state (20 atoms, 24 k-points, further k-points of its own for the field's response): 28 s on 4 vCPUs (AMD EPYC 9R45).", "phono3py and FourPhonon, phonon Boltzmann transport with three-phonon scattering and randomly sampled four-phonon processes, after a fit of force constants to given forces (20 atoms, 300 three-phonon q-points): 3.2 min on 16 vCPUs (AMD EPYC).", "Together these used 5.5 vCPU-hours."]}}